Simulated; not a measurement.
{"formula": "AgPSe", "space_group": "Pnma", "property": "surface energy and work function", "of": {"face": "(0 1 1)", "termination": "AgP, with Se at 0.37 Å beneath it as cut"}, "method": {"name": "r²SCAN on a slab", "program": "dft", "known_error": "In our r²SCAN tests, work functions were 0.2 eV too low on average and up to 0.7 (37 faces of 16 crystals), and five elements' mean surface energies within 21% of measurement; compounds' are untested."}, "notes": ["The surface stress is rough: in our test on one face of a metal, it went from 0.8 to 1.9 N/m with the mesh and the thickness.", "The cut breaks 4.6 Ag–Se (2.69 Å) and 2.3 P–P (2.33 Å) bonds per nm², for the two new faces together.", "The slab is bare and stoichiometric. A learned potential (PET-OMat) chose its cut and starting positions, from which r²SCAN relaxed it. A reconstruction may have been missed, and no other thickness was tried.", "The remaining notes are on the crystal's structure and ground state.", "r²SCAN puts Cu's and Ag's filled d levels too high, so such a compound's gap is typically 0.6 to 1.1 eV too narrow, and can close."], "caution": "Some of these results are doubtful; see the notes after them.", "values": {"surface_energy_J_per_m2": 0.26, "work_function_eV": 5.35, "tensile_surface_stress_averaged_over_directions_N_per_m": 1.1, "outer_atoms_move_out_from_slab_middle_A": {"P": -0.2, "Ag": -0.69}}, "structure": {"cell": {"a": 12.416, "b": 3.653, "c": 6.034}, "sites": [["Ag", "4c", 0.1395, 0.25, 0.0974], ["P", "4c", 0.003, 0.25, 0.38], ["Se", "4c", 0.3391, 0.25, 0.274]], "relaxed_in": "r²SCAN", "starting_structure": "a calculated one from the Alexandria database", "slab": {"atoms": 48, "thickness_A": 12.5, "surface_cell": {"a": 7.05, "b": 12.42, "gamma": 90.0}}}, "ground_state": {"method": "r²SCAN", "program": "dft", "energy_above_hull_meV_per_atom": 62, "magnetic_order": "none"}, "notes_on_the_results": {"notes": ["The atoms of so soft a crystal can stay where the learned potential left them, with forces under the limit, so the outer atoms' moves are unsure."]}, "run_times": {"this_property": ["The learned potential PET-OMat, first guess at the structure, which DFT may not use (12 atoms): 14 s on 4 vCPUs (Intel Xeon).", "The learned potential PET-OMat, screening and relaxations of candidate slabs, 3 runs (at most 112 atoms): from 59 s (1 face) to 5.9 min (12 faces) on 16 vCPUs (AMD EPYC), summing to 9.0 min.", "r²SCAN relaxation in a fixed cell, 4 runs (cell with vacuum): from 19 s (12 atoms, 60 k-points, 5 steps) to 88 s (48 atoms, 18 k-points, 7 steps) on 16 vCPUs (AMD EPYC), summing to 3.7 min.", "r²SCAN single point (12 atoms, 135 k-points, cell with vacuum): 32 s on 4 vCPUs (AMD EPYC).", "r²SCAN single point, 6 runs: from 17 s (12 atoms, 810 k-points) to 70 s (36 atoms, 45 k-points, cell with vacuum) on 16 vCPUs, summing to 3.9 min.", "r²SCAN single point with band energies (36 atoms, 45 k-points, bands at 14 k-points, cell with vacuum): 88 s on 16 vCPUs (AMD EPYC).", "Together these used 4.9 vCPU-hours.", "These runs were for 4 cuts of its faces together."]}}